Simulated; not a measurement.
{"formula": "PrNi2Bi2", "space_group": "P4/nmm", "property": "relaxed structure and formation energy", "method": {"name": "r²SCAN", "program": "our DFT code", "known_error": "On compounds of trivalent lanthanides with 4f in the core in our tests, it missed measured volumes by 1.5% and five formation enthalpies by 0.1 eV per atom on average. Its competing phases and elements may have used one too. Put on one zero, their energies agreed within 0.13 meV per atom in nine of ten, but about one magnetic run in fifty ended in another state."}, "notes": ["A learned potential took the relaxation's first steps, and DFT finished it. No distortion of lower symmetry was looked for, except any that an order of spins or orbitals brings, so the crystal may be unstable against one.", "The values with spin–orbit coupling rest on a further run, with no atom moved. All the others leave it out. In our tests on four compounds of Pb, formation energies lay 0.12 eV per atom below measured enthalpies on average without the coupling, and 0.03 below with it. The coupling's change in the states at the Fermi level is from a coarse mesh of k-points, which in our tests left it up to 0.06 per eV per atom off.", "The hull is built from a list of measured and predicted phases of these elements, in the same method. Most of those were relaxed by a learned potential and then loosely by DFT, which in a few left the potential's cell as it was.", "The states at the Fermi level are averaged over about 0.1 eV.", "A label such as Ni1 counts that element's sites, in the structure's order.", "The formation energy is relative to double hcp Pr, ferromagnetic fcc Ni and rhombohedral Bi.", "Pr is calculated as trivalent, with its 4f electrons held in the core, so their moment and levels are left out. Its PAW file is pslibrary's, regenerated with an added f projector that was set by agreement with VASP.", "Holding 4f in the core leaves false steps in formation energy from one lanthanide to the next. The energy above the hull mostly cancels these steps. A frozen 4f shell overstates the lanthanides' contraction. In our r²SCAN tests against measured cells, insulators' volumes were typically 2% too large with Pr or Nd and 1 to 2% too small with Dy to Tm, against 0.5% too large with Y, La or Lu.", "Its values with spin–orbit coupling are our DFT code's without it, plus the changes that VASP finds in r²SCAN, since our DFT code can't add it with our PAW files that hold 4f electrons in the core."], "caution": "Some of these results are doubtful; see the notes after them.", "structure": {"origin_choice": 2, "cell": {"a": 4.634, "c": 10.125}, "sites": [["Pr", "2c", 0.25, 0.25, 0.2317], ["Ni", "2a", 0.75, 0.25, 0], ["Ni", "2c", 0.25, 0.25, 0.6235], ["Bi", "2b", 0.75, 0.25, 0.5], ["Bi", "2c", 0.25, 0.25, 0.8755]], "relaxed_in": "r²SCAN", "before_relaxation": {"source": "a calculated one from the Materials Project", "space_group": "P4/nmm", "origin_choice": 2, "cell": {"a": 4.652, "c": 10.349}, "sites": [["Pr", "2c", 0.25, 0.25, 0.2307], ["Ni", "2a", 0.75, 0.25, 0], ["Ni", "2c", 0.25, 0.25, 0.6261], ["Bi", "2b", 0.75, 0.25, 0.5], ["Bi", "2c", 0.25, 0.25, 0.875]]}}, "values": {"formation_energy_eV_per_atom": -0.369, "energy_above_hull_meV_per_atom": 117, "band_gap_eV": 0.0, "states_at_fermi_level_per_eV_per_atom": 0.43, "unenhanced_sommerfeld_coefficient_mJ_per_K2_per_mol_of_atoms": 1.01, "density_g_per_cm3": 10.33, "volume_Å3_per_atom": 21.75, "magnetic_order_without_4f_moments": "none", "formation_energy_with_spin_orbit_eV_per_atom": -0.327, "band_gap_with_spin_orbit_eV": 0.0, "states_at_fermi_level_with_spin_orbit_per_eV_per_atom": 0.42, "dimensions_of_bonding": 3, "is_polar": false, "nearest_neighbours_Å": {"Ni–Bi": 2.55, "Pr–Ni": 3.3}, "neighbours": {"Pr": "8 Ni (4 at 3.30 and 4 at 3.59 Å) and 9 Bi (4 at 3.45, 4 at 3.57 and 1 at 3.61 Å)", "Ni1": "4 Bi at 2.64 Å, 4 Ni at 3.28 Å and 4 Pr at 3.30 Å", "Ni2": "5 Bi (1 at 2.55 and 4 at 2.63 Å) and 4 Pr at 3.59 Å", "Bi1": "4 Ni at 2.63 Å, 4 Bi at 3.28 Å and 4 Pr at 3.57 Å", "Bi2": "5 Ni (1 at 2.55 and 4 at 2.64 Å) and 5 Pr (4 at 3.45 and 1 at 3.61 Å)"}, "lowest_mixture_of_other_formulas": [{"formula": "PrBi", "space_group": "Fm-3m", "share_of_atoms": 0.4, "formation_energy_eV_per_atom": -1.216, "structure_is_from": "the Materials Project"}, {"formula": "Ni", "share_of_atoms": 0.4}, {"formula": "Bi", "share_of_atoms": 0.2}], "energy_above_that_mixture_meV_per_atom": 117}, "notes_on_the_results": {"notes": ["Learned potentials relaxed some other structures of this formula and put them higher, and DFT didn't calculate them, so one may still be lower. The nearest is in space group I4/mmm, and is estimated to lie about 10 meV per atom higher.", "The relaxed crystal is itself among the listed phases, one from the Materials Project, and the Materials Project or the COD lists a sample in its space group.", "No lower state came from starting with parallel spins."]}, "run_times": {"relaxation_and_ground_state": ["The learned potential PET-OMat, first guess at the structure, which DFT may not use (10 atoms): 7 s on 4 vCPUs (AMD EPYC).", "Our DFT code, r²SCAN single point, 5 runs (10 atoms): from 10 s (144 k-points, light settings) to 20 s (432 k-points) on 4 vCPUs (AMD EPYC), summing to 74 s.", "Our DFT code, r²SCAN relaxation (10 atoms, 192 k-points, 5 steps): 14 s on 16 vCPUs (AMD EPYC).", "Our DFT code, r²SCAN single point with band energies (10 atoms, 196 k-points, bands at 121 k-points): 15 s on 16 vCPUs (AMD EPYC)."]}}